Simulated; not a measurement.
{"formula": "Ca6Pb2NH", "space_group": "Fm-3m", "property": "relaxed structure and formation energy", "method": {"name": "r²SCAN", "program": "dft", "known_error": "On compounds other than oxides and halides in our tests, it missed measured formation enthalpies by 0.06 eV per atom and volumes by 1.6% on average. Its competing phases and elements may have used any of our builds. Put on one zero, their energies agreed within 0.13 meV per atom in nine of ten, but about one magnetic run in fifty ended in another state."}, "notes": ["A learned potential took the relaxation's first steps, and DFT finished it. No distortion of lower symmetry was looked for, except any that an order of spins or orbitals brings, so the crystal may be unstable against one.", "The values with spin–orbit coupling rest on a further run, with no atom moved. All the others leave it out.", "The hull is built from a list of measured and predicted phases of these elements, in the same method. Most of those were relaxed by a learned potential and then loosely by DFT, which in a few left the potential's cell as it was.", "Without spin–orbit coupling, which lowers free atoms of Tl, Pb, Bi and Po, the cohesive energy is too high.", "The formation energy is relative to fcc Ca, fcc Pb, N₂ molecules and H₂ molecules.", "Our list of phases has no other structure of this formula, so none was compared.", "Its two gaps alone don't show whether spin–orbit coupling has inverted the bands.", "Without spin–orbit coupling, the gap in r²SCAN of a compound of Pb, Bi or Po can be far wider than the real one, as it is in PbTe and Bi₂Te₃.", "With spin–orbit coupling a gap in r²SCAN is usually too narrow, unless the bands are inverted, so it needn't be nearer the real one than the gap without."], "structure": {"cell": {"a": 9.867}, "sites": [["Ca", "24e", 0.2398, 0, 0], ["Pb", "8c", 0.25, 0.25, 0.25], ["N", "4a", 0, 0, 0], ["H", "4b", 0.5, 0.5, 0.5]], "relaxed_in": "r²SCAN", "before_relaxation": {"source": "a calculated one from the Alexandria database", "space_group": "Fm-3m", "cell": {"a": 9.941}, "sites": [["Ca", "24e", 0.24, 0, 0], ["Pb", "8c", 0.25, 0.25, 0.25], ["N", "4a", 0, 0, 0], ["H", "4b", 0.5, 0.5, 0.5]]}}, "values": {"formation_energy_eV_per_atom": -0.889, "energy_above_hull_meV_per_atom": 0, "cohesive_energy_eV_per_atom": 3.41, "band_gap_eV": 0.79, "gap_is_direct": true, "least_direct_gap_eV": 0.79, "density_g_per_cm3": 4.63, "volume_Å3_per_atom": 24.02, "magnetic_order": "none", "formation_energy_with_spin_orbit_eV_per_atom": -0.893, "band_gap_with_spin_orbit_eV": 0.53, "least_direct_gap_with_spin_orbit_eV": 0.53, "dimensions_of_bonding": 3, "is_polar": false, "nearest_neighbours_Å": {"Ca–N": 2.37, "Ca–H": 2.57, "Ca–Pb": 3.49}, "neighbours": {"Ca": "1 N at 2.37 Å, 1 H at 2.57 Å, 4 Ca at 3.35 Å and 4 Pb at 3.49 Å", "Pb": "12 Ca at 3.49 Å [cuboctahedron]", "N": "6 Ca at 2.37 Å [NCa₆ octahedron]", "H": "6 Ca at 2.57 Å [HCa₆ octahedron]"}, "lowest_mixture_of_other_formulas": [{"formula": "Ca9Pb3N2", "space_group": "P-3m1", "share_of_atoms": 0.7, "formation_energy_eV_per_atom": -0.89, "structure_is_from": "Alexandria"}, {"formula": "Ca3PbH2", "space_group": "Cmcm", "share_of_atoms": 0.3, "formation_energy_eV_per_atom": -0.727}], "energy_above_that_mixture_meV_per_atom": -47}, "notes_on_the_results": {"notes": ["The relaxed crystal is itself among the listed phases, one from Alexandria.", "No moments survive from a start with parallel spins.", "The band gap is direct, at Γ."]}, "run_times": {"relaxation_and_ground_state": ["The learned potential PET-MAD, first guess at the structure, which DFT may not use (10 atoms): 18 s on 4 vCPUs (AMD EPYC).", "r²SCAN single point, 2 runs (10 atoms, 4×4×4 k-mesh): 8 s and 18 s (spin-polarised) on 4 vCPUs (Intel Xeon).", "r²SCAN relaxation, 2 runs (10 atoms): 13 s (6×6×6 k-mesh, 2 steps) and 18 s (5×5×5 k-mesh, 5 steps) on 4 vCPUs (Intel Xeon).", "r²SCAN single point with band energies, 2 runs (10 atoms, 5×5×5 k-mesh): 8 s (bands at 2 k-points) and 14 s (bands at 29 k-points) on 4 vCPUs (Intel Xeon).", "r²SCAN+SOC single point with band energies (10 atoms, 4×4×4 k-mesh, bands at 6 k-points): 22 s on 4 vCPUs (Intel Xeon).", "r²SCAN+SOC single point with band energies (10 atoms, 4×4×4 k-mesh, with a search for the band edges over many further k-points): 4 s on 16 vCPUs (AMD EPYC).", "Together these used 9.0 vCPU-minutes."]}}